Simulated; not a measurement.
{"conductor": "TiSi2 (C54)", "space_group": "Fddd", "grain_boundary": "asymmetric 82° boundary (-1 3 -2)/(-1 0 1)", "guest": "Si in place of Ti", "series": ["Si in place of Ti at the asymmetric 82° boundary (-1 3 -2)/(-1 0 1) of TiSi2 (C54)", "9.93 guests per nm² at the asymmetric 82° boundary (-1 3 -2)/(-1 0 1) of TiSi2 (C54)"], "method_of_the_energies": "Plane-wave PAW DFT in our DFT code, at 0 K, without vibrations or spin–orbit coupling. The periodic cell has 168 atoms, and two boundaries about 15 Å apart, which an inversion makes alike. r²SCAN relaxed its atoms (to 0.015 eV/Å, on a coarser mesh, and without the program's test for saddles) and its third vector. The energies are single points on a mesh of 24 k-points in the whole zone, in a single layer along the normal, with a Gaussian smearing of 0.15 eV extrapolated to none, and with the search for lower electronic states on. Those in PBEsol and RPBE are on r²SCAN's structures, scaled evenly to each method's own bulk volume. The plane waves fade out smoothly around 450 eV in r²SCAN, 450 eV in PBEsol and 450 eV in RPBE. The segregation energy is the mean cost of moving a guest to the boundary from the perfect crystal, so a negative one favours the boundary. In the perfect crystal the guest is the same antisite, which needn't be the way in which the crystal takes up that excess. That cell is fixed, and has 144 sites and 66 k-points. Any of the host's formula units that are gained or lost count at the bulk's energy. The clean boundary has the same cutoffs and k-points.", "method_of_the_resistance": "Landauer transmission at zero bias between two semi-infinite perfect crystals, from plane-wave PAW DFT in our DFT code, in r²SCAN, PBEsol and LAK (the meta-GGA of Lebeda, Aschebrock and Kümmel), all on one structure. The junction's potential comes from a slab of 252 atoms, with about 15 Å or more of each crystal, k-points that span 38 Å or more, a Gaussian smearing of 0.1 eV and no search for lower electronic states. Each crystal's potential comes from a bulk run of its own. The plane waves fade out smoothly around 360 eV in r²SCAN, 330 eV in PBEsol and 570 eV in LAK. The conductance per area, G, is averaged over the electrons' energies at 300 K, with the atoms at rest, and is summed over 62 inequivalent k-points in r²SCAN, on a fixed mesh of 12×10. With G₁ and G₂ the perfect crystals' ballistic conductances, the specific resistance is 1/G − (1/G₁ + 1/G₂)/2, a formula that takes the arriving electrons' directions to be randomised. 1 fΩ m² is 10⁻¹⁵ Ω m². The junction is one boundary of the periodic cell, cut midway to the next on each side, and not relaxed again. The program's second, refined self-consistent run was left out.", "structure_found_by": "The clean boundary is the lowest that r²SCAN relaxed after a search on learned potentials. Each of its repeats was given 8 guests. 4 independent searches, and one more from their best, made 14,443 trials on the learned PET-MAD-XS, many with annealing, that varied the guests' places and the host's atoms. The learned PET-MAD ranked the best, and another learned potential annealed the lowest again. r²SCAN relaxed 24 candidates, and this is the lowest that ended soundly, as the relaxation's mesh ranked them. No larger repeat was tried, and the search kept the boundary to a layer about 10 Å thick. The host could rebuild, so the added resistance includes any change of the host's own form, and the segregation energy any gain that the clean boundary's search had missed. A guest here is one more Si atom and one Ti atom fewer, on no fixed site.", "tests": "For three lone O and C atoms at such boundaries in Ru and Cu, finer meshes at the boundary changed the segregation energy by at most 0.025 eV (2.5%). A finer sum over k-points, with 15 Å of each crystal in place of 11, changed the added resistance by at most 3% of itself. Thicker grains weren't tested with a guest. Without one, grains about 1.7 times as thick changed the resistance by 7% in MoSi2, by 4% in Cu and by under 2% in seven other conductors. On 15 ordered grain boundaries in 11 conductors, 25 Å of each crystal in the slab changed the resistance by at most 0.5%. As a second code, SIESTA with TBtrans repeated 21 of our smaller general boundaries and faults in PBEsol, on the same structures and by the same formula. Of those, 9 had guests, and all were drawn at random. Our DFT code's whole resistance differed from SIESTA's by a median 0.9%, and by at most 19%.", "lab_check": "We found no usable measurement of what a known amount of an impurity adds to a boundary's resistance. On elemental metals' clean boundaries this method missed its lab check, as in earlier studies, since real polycrystals resisted up to several times as much. These energies haven't been compared with measurements.", "geometry": {"chosen": "At random, from the boundaries with unlike planes on the two sides that fit a small periodic cell, are turned by over 15° and lie over 10° from a symmetric one. It stands for a general boundary, but isn't a draw from a real film's.", "lower grain": {"plane": "(-1 3 -2)", "along_x": "[-3 -1 0]"}, "upper grain": {"plane": "(-1 0 1)", "along_x": "[0 -1 0]"}, "disorientation_deg": 82, "that_smallest_equivalent_rotation's_axis_from_the_boundary's_normal_deg": 90, "largest_strain_of_either_grain_in_the_plane_percent": 0.24, "r²SCAN_lattice_constants_A": [4.779, 8.228, 8.521]}, "doubts": ["The added resistance includes any change of the host's own form, which wasn't told apart from the guests' effect.", "Some of these results are doubtful; see the notes after them."], "guests_per_nm2": 9.93, "Si_atoms_beyond_the_formula's_per_nm2": 29.8, "segregation_energy_eV": {"r²SCAN": -1.99, "PBEsol": -1.51, "RPBE": -1.73}, "resistance": {"r²SCAN": {"specific_resistance_fOhm_m2": 3.39, "conductance_per_fOhm_m2": 0.2014, "perfect_crystal's_ballistic_conductance_per_fOhm_m2": {"lower grain": 0.629, "upper grain": 0.645}, "percent_of_channels_reflected": {"lower grain": 68.0, "upper grain": 68.8}, "percent_that_must_reflect_for_want_of_a_channel_at_the_same_wavevector_of_this_cell": {"lower grain": 8.0, "upper grain": 10.0}, "change_in_the_resistance_on_every_other_k_point_percent": -3.3}, "PBEsol": {"specific_resistance_fOhm_m2": 3.3, "conductance_per_fOhm_m2": 0.2051, "perfect_crystal's_ballistic_conductance_per_fOhm_m2": {"lower grain": 0.629, "upper grain": 0.645}, "percent_of_channels_reflected": {"lower grain": 67.4, "upper grain": 68.2}, "percent_that_must_reflect_for_want_of_a_channel_at_the_same_wavevector_of_this_cell": {"lower grain": 7.0, "upper grain": 10.0}, "change_in_the_resistance_on_every_other_k_point_percent": -3.0}, "LAK": {"specific_resistance_fOhm_m2": 3.47, "conductance_per_fOhm_m2": 0.1989, "perfect_crystal's_ballistic_conductance_per_fOhm_m2": {"lower grain": 0.634, "upper grain": 0.649}, "percent_of_channels_reflected": {"lower grain": 68.6, "upper grain": 69.3}, "percent_that_must_reflect_for_want_of_a_channel_at_the_same_wavevector_of_this_cell": {"lower grain": 8.0, "upper grain": 10.0}, "change_in_the_resistance_on_every_other_k_point_percent": -2.8}}, "its_range_across_methods_as_percent_of_their_mean": 4.8, "resistivity_that_one_such_boundary_across_a_line_every_10_nm_would_add_uOhm_cm": {"r²SCAN": 33.9, "PBEsol": 33.0, "LAK": 34.7}, "the_clean_boundary": {"r²SCAN_energy_J_m2": 1.03, "specific_resistance_fOhm_m2": {"r²SCAN": 2.01, "PBEsol": 2.01, "LAK": 1.97}}, "added_resistance": {"fOhm_m2": {"r²SCAN": 1.39, "PBEsol": 1.29, "LAK": 1.5}, "as_percent_of_the_clean": {"r²SCAN": 69.0, "PBEsol": 64.4, "LAK": 75.8}, "agreement": "Every method has the resistance rise.", "fOhm_m2_on_every_other_k_point": {"r²SCAN": 1.22, "PBEsol": 1.14, "LAK": 1.35}}, "the_boundary": {"about": "In r²SCAN, against the perfect crystal with as many atoms, so that the excess volume and the changes in pairs include the change of composition. An atom is disturbed if its dozen or so nearest neighbours lie, as a root mean square, over 0.25 Å from their places on either side, where one of the wrong element counts as missing. A guest's neighbours reach to 1.25 times its shortest bond to another element, allowing for the atoms' sizes.", "the_guest_in_the_bulk": {"sort": "in an atom's place", "neighbours_A": [["Si", 2.43], ["Si", 2.5], ["Si", 2.52], ["Si", 2.65], ["Si", 2.66], ["Si", 2.66], ["Ti", 2.77], ["Si", 2.8], ["Ti", 2.89]], "Voronoi_volume_A3": 14.7, "Bader_charge_e": -0.06}, "host's_atoms_gained_by_each_repeat": -6, "with_the_guests": {"repeat's_area_A2": 80.5, "excess_volume_A3_per_A2": 0.91, "disturbed_atoms_per_nm2": 62.1, "thickness_of_their_layer_A": 8.9, "change_in_pairs_within_2.99_A_per_nm2": {"Si–Si": 28.6, "Si–Ti": -99.3, "Ti–Ti": 0.0}, "shortest_distances_A": {"Si–Si": {"here": 2.3, "in_the_bulk": 2.52}, "Si–Ti": {"here": 2.48, "in_the_bulk": 2.55}, "Ti–Ti": {"here": 3.11, "in_the_bulk": 3.19}}, "roomiest_hole's_distance_to_its_atoms_A": {"here": 2.55, "in_the_bulk": 1.74}}, "clean": {"repeat's_area_A2": 80.5, "excess_volume_A3_per_A2": 0.04, "disturbed_atoms_per_nm2": 29.8, "thickness_of_their_layer_A": 3.9, "change_in_pairs_within_2.99_A_per_nm2": {"Si–Si": 1.2, "Si–Ti": -9.9, "Ti–Ti": 3.7}, "shortest_distances_A": {"Si–Si": {"here": 2.42, "in_the_bulk": 2.52}, "Si–Ti": {"here": 2.44, "in_the_bulk": 2.55}, "Ti–Ti": {"here": 2.93, "in_the_bulk": 3.19}}, "roomiest_hole's_distance_to_its_atoms_A": {"here": 2.03, "in_the_bulk": 1.74}}}, "structure": {"repeat_in_the_plane_A": [[8.2465, 0.0, 0.0], [0.0123, 9.7648, 0.0]], "lower_crystal": {"fills_the_heights_below_A": 0.0, "vectors_A": [[-8.2465, 0.0, 0.0], [-0.0123, -9.7648, 0.0], [-2.0619, -4.3021, 1.0387]], "atoms_A": [["Ti", 4.113, 2.21, -2.596], ["Ti", 6.173, -0.23, -2.598], ["Si", 8.894, -3.237, -3.609], ["Si", 7.565, -2.105, -1.584], ["Si", 7.552, -1.406, -4.701], ["Si", 4.793, 0.945, -0.493]]}, "atoms_between_A": [["Si", 3.463, 8.817, 0.488], ["Si", 5.524, 6.389, 0.493], ["Ti", 6.206, 8.828, 0.515], ["Ti", 0.016, 6.399, 0.523], ["Si", 0.685, 8.853, 0.559], ["Si", 2.743, 6.418, 0.566], ["Si", 3.469, 2.077, 1.518], ["Si", 1.404, 4.508, 1.519], ["Ti", 4.142, 4.533, 1.536], ["Ti", 6.197, 2.095, 1.543], ["Si", 6.865, 4.551, 1.558], ["Si", 0.67, 2.103, 1.58], ["Si", 7.584, 0.184, 2.534], ["Si", 1.401, 7.536, 2.567], ["Si", 4.826, 0.233, 2.593], ["Ti", 4.135, 7.565, 2.61], ["Ti", 2.08, 0.236, 2.62], ["Si", 6.835, 7.585, 2.664], ["Si", 7.538, 3.28, 3.573], ["Si", 5.501, 5.674, 3.578], ["Ti", 2.081, 3.228, 3.622], ["Si", 4.827, 3.275, 3.656], ["Si", 2.735, 5.695, 3.681], ["Ti", 0.005, 5.699, 3.693], ["Si", 3.618, 1.298, 4.533], ["Si", 0.554, 1.396, 4.54], ["Ti", 6.208, 1.406, 4.66], ["Si", 5.559, 8.703, 4.663], ["Si", 2.727, 8.68, 4.684], ["Ti", 0.041, 8.734, 4.728], ["Si", 1.46, 6.787, 5.514], ["Si", 3.651, 4.304, 5.548], ["Si", 6.79, 6.893, 5.625], ["Ti", 6.195, 4.483, 5.725], ["Si", 0.554, 4.391, 5.765], ["Ti", 4.093, 6.77, 5.777], ["Si", 2.17, 2.512, 6.119], ["Si", 7.343, 2.497, 6.705], ["Si", 1.347, 0.159, 6.763], ["Si", 4.977, 0.924, 6.857], ["Si", 3.469, 8.952, 7.003], ["Si", 7.88, 8.313, 7.354], ["Si", 2.224, 5.573, 7.455], ["Si", 6.195, 6.191, 7.883], ["Si", 5.97, 3.811, 8.263], ["Si", 0.575, 1.758, 8.364], ["Si", 4.016, 7.036, 8.474], ["Si", 2.212, 3.437, 8.567], ["Si", 4.224, 2.323, 8.6], ["Si", 6.392, 9.714, 8.607], ["Si", 1.011, 7.174, 8.886], ["Si", 7.521, 6.132, 10.135], ["Si", 4.867, 8.597, 10.142], ["Si", 7.552, 1.266, 10.317], ["Si", 6.931, 3.655, 10.376], ["Si", 7.361, 8.527, 10.416], ["Si", 4.451, 1.204, 10.691], ["Si", 4.288, 5.961, 10.709], ["Si", 1.748, 8.463, 10.768], ["Si", 1.694, 3.663, 10.842], ["Ti", 6.109, 7.261, 12.231], ["Ti", 8.158, 4.831, 12.34], ["Si", 3.289, 2.477, 12.349], ["Si", 3.252, 7.328, 12.358], ["Si", 2.741, 0.09, 12.37], ["Si", 5.463, 4.756, 12.372], ["Ti", 6.155, 2.341, 12.377], ["Ti", 8.23, 9.717, 12.409], ["Si", 2.787, 4.93, 12.42], ["Si", 0.579, 2.362, 12.485], ["Si", 0.594, 7.232, 12.495], ["Si", 5.548, 9.68, 12.517], ["Ti", 4.047, 8.598, 14.395], ["Ti", 4.065, 3.718, 14.411], ["Ti", 1.998, 1.279, 14.428], ["Si", 4.811, 6.152, 14.431], ["Si", 1.269, 3.715, 14.431], ["Si", 1.27, 8.593, 14.447], ["Ti", 2.006, 6.16, 14.448], ["Si", 6.888, 8.525, 14.451], ["Si", 6.884, 3.665, 14.452], ["Si", 4.778, 1.27, 14.453], ["Si", 7.433, 6.093, 14.458], ["Si", 7.41, 1.214, 14.481]], "upper_crystal": {"fills_the_heights_above_A": 15.477, "vectors_A": [[0.0062, 4.8824, 0.0], [-8.2465, 0.0, 0.0], [4.1222, -1.1683, 2.0842]], "atoms_A": [["Ti", -2.125, 4.979, 16.52], ["Ti", -0.067, 2.539, 16.519], ["Si", 3.332, 0.097, 16.52], ["Si", 0.652, 0.097, 16.52], ["Si", 2.716, 2.538, 16.519], ["Si", -2.85, 2.538, 16.519]]}}, "notes_on_the_results": {"doubts": ["Fewer than two of the independent searches ended on a form that r²SCAN puts within 0.03 J/m² of this one, so a lower one may well exist."]}, "run_times": ["search for the boundary's low forms, on the learned potentials PET-MAD-XS and PET-MAD, 5 runs: 5,460 to 5,506 s each on 32 vCPUs (AMD EPYC, Intel Xeon).", "anneals by molecular dynamics, and relaxations with a learned potential, and not DFT, 2 runs (168 to 174 atoms): 669 to 671 s each on one shared H100.", "r²SCAN relaxation of a form of the boundary, in our DFT code, 24 runs (168 to 174 atoms): 11 to 21 s each on one H100.", "r²SCAN relaxation of the guest in the perfect crystal, in our DFT code (144 atoms): 134 s on 16 vCPUs (AMD EPYC).", "r²SCAN single point of the perfect supercell, in our DFT code (144 atoms): 38 s on 16 vCPUs (AMD EPYC).", "r²SCAN single point of the guest in the perfect crystal, in our DFT code (144 atoms): 46 s on one H100.", "r²SCAN single point of the perfect supercell, in our DFT code (144 atoms): 354 s on 32 vCPUs (AMD EPYC).", "PBEsol relaxation of the bulk, in our DFT code (6 atoms): 30 s on 16 vCPUs (AMD EPYC).", "PBEsol single point of the guest in the perfect crystal, in our DFT code (144 atoms): 30 s on one H100.", "PBEsol single point of the perfect supercell, in our DFT code (144 atoms): 306 s on 32 vCPUs (Intel Xeon).", "RPBE relaxation of the bulk, in our DFT code (6 atoms): 29 s on 16 vCPUs (AMD EPYC).", "RPBE single point of the guest in the perfect crystal, in our DFT code (144 atoms): 29 s on one H100.", "RPBE single point of the perfect supercell, in our DFT code (144 atoms): 23 s on one H100.", "r²SCAN single point of the bicrystal with its guests, in our DFT code (168 atoms): 29 s on one H100.", "r²SCAN single points of the grains' perfect crystals, in our DFT code (6 atoms): 16 s on one H200.", "PBEsol single point of the bicrystal with its guests, in our DFT code (168 atoms): 23 s on one H100.", "PBEsol single points of the grains' perfect crystals, in our DFT code (6 atoms): 14 s on one H200.", "RPBE single point of the bicrystal with its guests, in our DFT code (168 atoms): 19 s on one H100.", "RPBE single points of the grains' perfect crystals, in our DFT code (6 atoms): 15 s on one H200.", "r²SCAN single point of the bicrystal, in our DFT code (180 atoms): 30 s on one H200.", "PBEsol single point of the bicrystal, in our DFT code (180 atoms): 22 s on one H200.", "RPBE single point of the bicrystal, in our DFT code (180 atoms): 23 s on one H200.", "r²SCAN transmission in our DFT code, 2 runs (252 to 258 atoms): 66 to 74 s each on one H100.", "PBEsol transmission in our DFT code, 2 runs (252 to 258 atoms): 71 to 77 s each on one H100.", "LAK transmission in our DFT code, 2 runs (252 to 258 atoms): 111 to 178 s each on one H100."]}